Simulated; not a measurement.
{"formula": "FeCo6", "space_group": "C2/m", "property": "magnetocrystalline anisotropy and orbital moments", "method": {"name": "r²SCAN with spin–orbit coupling, in the projected form, by second variation, summed by tetrahedra, without the spins' canting", "program": "dft", "known_error": "On 20 ferromagnetic metals in our tests, given their measured structures and orders, it had the measured easy direction for 16 and the anisotropy constant within a factor of two for 10, but another order can reverse its sign. r²SCAN has no unique form for spins that can tilt. On 60 random magnets with small cells, in the DFT code but with smearing, older PAW data and coarser k-meshes, the spin–orbit part in its multicollinear form, which we trust less, differed from the projected form's by a median of 21%, and had the other sign for 6."}, "notes": ["The anisotropy is for 0 K, and includes the dipolar energy. We haven't tested the orbital moments against measurements.", "An element's sites are numbered as they come in the structure.", "The remaining notes are on the crystal's structure and ground state.", "r²SCAN puts the magnetic metals Cr, Fe and Co too low in energy beside many of their compounds, so one that has been made can seem unstable, most of all where that element is among its competing phases.", "r²SCAN can give a metal moments that are too large, or that the real one lacks, and can choose the wrong order."], "caution": "Some of these results are doubtful; see the notes after them.", "structure": {"cell": {"a": 8.429, "b": 3.969, "c": 4.662, "beta": 95.77}, "sites": [["Fe", "2a", 0, 0, 0], ["Co", "4i", 0.1432, 0, 0.5753], ["Co", "4i", 0.2847, 0, 0.1434], ["Co", "4i", 0.4278, 0, 0.7135]], "relaxed_in": "r²SCAN", "starting_structure": "a calculated one from the Alexandria database"}, "values": {"anisotropy_constant_MJ_per_m3": 0.012, "anisotropy_energy_meV_per_magnetic_atom": 0.0008, "easy_axis": "b", "hard_axis": "[104]", "direction_is_clear_of_the_k_point_error": false, "spin_magnetisation_T": 2.16, "orbital_moments_μB": {"spins along b": {"Fe": 0.051, "Co1": 0.072, "Co2": 0.074, "Co3": 0.07}, "spins along [3 0 −2]": {"Fe": 0.051, "Co1": 0.073, "Co2": 0.072, "Co3": 0.069}}}, "ground_state": {"method": "r²SCAN", "program": "dft", "energy_above_hull_meV_per_atom": 6, "magnetic_order": "ferromagnetic"}, "notes_on_the_results": {"notes": ["Spin–orbit coupling is added to the collinear state by second variation. In r²SCAN the spin moments within atomic spheres are Fe 2.97, Co1 2.04, Co2 2.05, Co3 2.01 μB. The magnetic atoms are taken to be those of Fe, Co1, Co2 and Co3.", "The easiest direction comes out as b. Spins along [3 0 −2] cost 0.0008 meV per magnetic atom more, and along [104], the hardest, 0.0097. The barrier between the first two is K = 0.0120 MJ/m³, to within about 0.0256 from the k-points and how they are summed. K is too near its error, so which direction is easier isn't settled.", "In meV per magnetic atom, the energy along [3 0 −2] less that along b is made of +0.0015 from spin–orbit coupling in second variation with smearing, −0.0006 from removing the smearing and −0.0001 from the dipolar fields between the atoms (without a sample's shape). Half the change in each element's spin–orbit energy is Fe +0.0030, Co −0.0015. That splits what two elements cause together equally between them, and would add up to the first part if second order were exact.", "Orbital moments are means over a site's atoms, projected on orthogonalised (Löwdin) atomic orbitals, in second variation, and positive where parallel to the atom's spin.", "The anisotropy field 2|K|/M would be 0.0140 T and the hardness 0.06, but no field, magnetic hardness or energy product is given as a value, since K's sign isn't settled.", "The dipolar part is summed over the spin density of the run without spin–orbit coupling. It leaves out each atom's field on itself, taking an atom to be all the points that lie nearest to it.", "In its projected form, r²SCAN sees the spin density only along the direction that is being tested, so a tilt of the spins away from that direction has no exchange field. Symmetry lets the spins cant when they lie along some of these directions. The projected form leaves out the energy of that canting, which can exceed the whole anisotropy, and reverse its sign.", "The finest k-mesh has 3,840 points. The directions' energies are summed on it by tetrahedra, which have no smearing but converge more slowly with the k-mesh. The density, the spin and orbital moments and the elements' shares have a Gaussian smearing of 0.1 eV. The PAW data and the cutoff, of 561 eV, are the defaults of the DFT code."]}, "run_times": {"this_property": ["r²SCAN single point (7 atoms, 480 k-points, spin-polarised): 33 s on 4 vCPUs (Intel Xeon).", "NumPy and SciPy, dipolar sum over the spin density: 4 s on 4 vCPUs (Intel Xeon).", "r²SCAN single point with force-theorem magnetic anisotropy, continued from the converged state (7 atoms, 480 k-points, 3,840-point k-mesh for the non-self-consistent bands, spin-polarised): 6.5 min on 4 vCPUs (Intel Xeon).", "Together these used 29 vCPU-minutes."]}}